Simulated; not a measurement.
{"property": "migration barrier, by several methods", "host": "HfZrO4", "host_structure": "ordered ferroelectric", "defect": "interstitial Ag", "charge": 2, "unpaired_electrons": 1, "definition": "The highest point of the lowest path that was found on which the guest can travel without end in at least one direction, counted from the defect's lowest form (a form is a relaxed local minimum), at a fixed charge and spin. As for diffusion in equilibrium, the path needn't pass through that form, though a guest that starts there has to get out of it first. The guest may take a host atom's site while that atom stays beside it (within 3.3 Å for the lowest form, unless the path has a lower one, and about 4.7 Å on the way, or 0.3 Å more in the larger cell). It leaves out the energy to form the defect, and any trapping at others. That path is r²SCAN's, for travel along [1 0 0]. A rough first look in r²SCAN tried the charges +2, +1 and 0. This one was taken as the lowest of those over part of the gap. It needn't be the stable one at a given Fermi level.", "in_every_method": "The structures are r²SCAN's, in fixed supercells on the host's r²SCAN lattice, and the other methods' values are at those. A method shares the doubts of those that it builds on. There is no zero-point, thermal or spin–orbit term, and the two functionals have no added dispersion term. The number of unpaired electrons is held. A charged cell has a uniform background, and no correction, which would nearly cancel in a barrier.", "check_against_measurements": "The only measured barriers of interstitials in oxides were of H, Li and He in TiO₂, SnO₂ and In₂O₃. The methods agreed far better with each other than with those. The search can miss a lower form or path, which no later method would mend, and a measured barrier can include trapping or be along a harder direction.", "methods": [{"method": "r²SCAN", "program": "dft", "how": "Plane-wave PAW DFT, on the host's r²SCAN lattice, with the supercell fixed and all atoms free. Forms were relaxed from many starts and joined by climbing-image elastic bands, in r²SCAN at 420 eV, in 96 sites with one mean-value k-point. The search then went on from its low forms and hops in 240 sites with the Γ point. In all it took 164 relaxations and 100 bands in r²SCAN. r²SCAN's barrier is from single points on the deciding structures, at 520 eV with one mean-value k-point. Those runs were made earlier, and aren't among the times below.", "known_error": "It missed 5 measured barriers in oxides by 0.42 eV on average (at worst 1.16 too low).", "barrier_eV": 1.55}, {"method": "HSE06", "program": "dft", "how": "r²SCAN's value, plus the change from r²SCAN to HSE06 in self-consistent single points, in 96 sites at 520 eV with one mean-value k-point.", "known_error": "It missed 5 measured barriers in oxides by 0.44 eV on average (at worst 1.17 too low).", "doubts": ["Some of these results are doubtful; see the notes after them."], "barrier_eV": 1.47, "notes_on_the_results": {"doubts": ["r²SCAN's value in the smaller cell, where this and the later corrections are taken, differs from the larger cell's by 0.26 eV."]}}, {"method": "RPA+ on r²SCAN's orbitals", "program": "dft", "how": "r²SCAN's value, plus the change from r²SCAN to exact exchange with random-phase correlation and a local short-range correction, evaluated once on r²SCAN's orbitals. That is for the whole cell of 96 sites at 500 eV, without the cores' correlation, at the one k-point (½, ½, 0).", "known_error": "It missed 5 measured barriers in oxides by 0.47 eV on average (at worst 1.16 too low). Another k-point moved its change by up to 0.24 eV in a test with a small gap, and by 0.03 or less in four others.", "barrier_eV": 1.63, "each_run_with_its_scf": ["32.7 minutes on 60 vCPUs, with 41 GiB", "33.6 minutes on 60 vCPUs, with 41 GiB"]}, {"method": "RPA+ on HSE06's orbitals", "program": "dft", "how": "HSE06's value, plus the change from HSE06 to exact exchange with random-phase correlation and a local short-range correction, evaluated once on HSE06's orbitals. That is for the whole cell of 96 sites at 500 eV, without the cores' correlation, at the one k-point (½, ½, 0).", "known_error": "It missed 5 measured barriers in oxides by 0.47 eV on average (at worst 1.16 too low). Other k-points moved its change by up to 0.05 eV in five hops in Si and Ge.", "barrier_eV": 1.63, "each_run_with_its_scf": ["114.7 minutes on 60 vCPUs, with 66 GiB", "76.6 minutes on 60 vCPUs, with 66 GiB"]}, {"method": "CCSD(T) embedded in RPA+", "program": "dft", "how": "The value in RPA+ on HSE06's orbitals, plus the change when coupled cluster with singles, doubles and perturbative triples replaces it for a region around the defect, in the same cell and at the same k-point. It keeps about 8 to 11 virtual natural orbitals for each occupied one, with an MP2 correction for more. The rest of the crystal stays in RPA+.", "known_error": "It missed 5 measured barriers in oxides by 0.46 eV on average (at worst 1.13 too low). A larger region or more virtual orbitals moved it by up to 0.03 eV in five simple closed-shell hops.", "why_null": "It wasn't run, since a region of whole shells, with all the nearest neighbours of the atoms that change, would have over about 33 occupied orbitals, the limit that was set for these machines' memory.", "barrier_eV": null}], "structures": {"about": "r²SCAN's places in the smaller cell, in Å, of the atoms near the change, at the minimum and then at the saddle, where like atoms are paired by nearness. The saddle needn't lie beside the minimum, so the arrows needn't show a single hop, and an atom's periodic image may be nearer to the guest than the place that is shown.", "unit_cell_ang": [[5.079, 0.0, 0.0], [0.0, 5.051, 0.0], [-0.016, 0.0, 5.266]], "supercell_ang": [[0.032, 0.0, -10.531], [0.016, -10.103, -5.266], [-10.141, 0.0, -5.266]], "atoms": ["Ag 0.00 0.00 0.00 → 1.55 0.23 1.17", "O 0.91 1.37 1.21 → 0.67 1.92 1.78", "O -1.18 -1.02 -1.26 → -1.07 -0.80 -1.11", "O 1.56 -1.48 0.18 → 1.68 -1.56 0.15", "Zr 2.29 2.66 2.09 → 2.49 2.93 2.13", "O 1.52 -0.75 2.93 → 1.39 -0.89 2.93", "O -1.59 1.24 0.76 → -1.55 1.22 0.88", "Hf -0.31 0.24 2.64 → -0.56 0.30 2.66", "Hf -0.24 2.74 -0.25 → -0.26 2.64 -0.11", "O 3.52 1.28 0.76 → 3.47 1.28 0.63", "O -0.95 -1.51 1.54 → -0.95 -1.43 1.51", "O 1.52 3.65 0.29 → 1.59 3.60 0.26", "O 0.97 1.57 3.76 → 0.76 1.21 4.12", "O 1.06 1.62 -1.56 → 0.95 1.27 -1.10", "Zr 2.55 0.20 -0.70 → 2.60 0.02 -1.08", "O -1.03 3.62 1.49 → -1.18 3.74 1.47", "Hf -0.33 -2.70 -0.26 → -0.31 -2.45 -0.24", "O 1.50 4.29 2.92 → 1.43 4.40 2.91", "O -1.52 1.53 -1.84 → -1.54 1.67 -1.76", "O 1.54 -0.75 -2.38 → 1.53 -0.84 -2.51", "O -1.57 1.65 3.48 → -1.67 1.74 3.58", "O 4.00 -1.38 1.41 → 4.02 -1.42 1.41", "Hf -0.26 0.25 -2.97 → -0.30 0.27 -2.79", "Zr 2.22 -2.44 2.06 → 2.26 -2.58 2.06", "Zr -2.95 0.27 -0.64 → -2.81 0.29 -0.59", "O 3.52 1.62 3.42 → 3.42 1.51 3.32"]}, "run_times": ["r²SCAN single point, in the DFT code, 2 runs (97 atoms): 26 s each on 16 vCPUs (AMD EPYC).", "HSE06 single point, in the DFT code, 2 runs (97 atoms): 162 to 197 s each on 16 vCPUs (AMD EPYC).", "RPA+ single point on r²SCAN's orbitals, in the DFT code, 2 runs (97 atoms): 1,963 to 2,016 s each on 60 vCPUs (AMD EPYC).", "RPA+ single point on HSE06's orbitals, in the DFT code, 2 runs (97 atoms): 4,595 to 6,881 s each on 60 vCPUs (Intel Xeon)."]}